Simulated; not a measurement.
{"formula": "MnZr(BO3)2", "space_group": "R-3", "property": "refractive index and optical absorption", "method": {"name": "r²SCAN+U by independent particles, moved to HSE06's gap, without excitons, local fields, phonons or spin–orbit coupling", "program": "dft", "known_error": "We have no test on magnets, and in our tests on 54 other crystals with direct gaps over 1.2 eV, it missed the refractive index measured below the gap by 3% on average."}, "notes": ["In a magnet one shift for all transitions is crude, and those within an ion's own shell, which colour many such crystals, are missing.", "The onsets share the error of HSE06's gap. We have no test on such salts of divalent manganese, and in our tests on ten ionic halides without moments, to which it gave 4 to 6 eV, HSE06 was 1.1 to 2.6 eV narrower than the measured band gap.", "The remaining notes are on the crystal's structure and ground state.", "In our tests on oxides of divalent Mn or Ni, the gap in r²SCAN with a U was mostly too narrow, by up to 1.8 eV.", "r²SCAN+U can choose the wrong magnetic order, or give one to a crystal that really has none."], "caution": "Some of these results are doubtful; see the notes after them.", "structure": {"cell": {"a": 4.829, "c": 15.471}, "sites": [["Mn", "3a", 0, 0, 0], ["Zr", "3b", 0, 0, 0.5], ["B", "6c", 0, 0, 0.2487], ["O", "18f", 0.0137, 0.2917, 0.2478]], "relaxed_in": "r²SCAN+U (U = 1.7 eV on Mn)", "starting_structure": "a calculated one from the Open Quantum Materials Database"}, "values": {"refractive_index_at_long_wavelengths": 1.86, "electronic_permittivity": 3.45, "refractive_index_at_589_nm": 1.89, "refractive_index_at_589_nm_by_polarisation": {"across c": 1.91, "along c": 1.85}, "birefringence_at_long_wavelengths": 0.062, "birefringence_at_589_nm": 0.063, "abbe_number": 40, "onset_of_direct_absorption_at_1_per_μm_eV": 4.84, "onset_above_band_gap_eV": 0.07, "onset_of_direct_absorption_at_10_per_μm_eV": 4.98, "direct_absorption_at_589_nm_per_μm": 0, "efficiency_of_an_ideal_solar_cell_0.5_μm_thick_by_direct_absorption_percent": 0.0}, "ground_state": {"method": "r²SCAN+U", "program": "dft", "energy_above_hull_meV_per_atom": 9, "magnetic_order": "antiferromagnetic"}, "notes_on_the_results": {"notes": ["Every transition is moved up by 1.08 eV, which makes the least direct gap 4.77 eV, as in HSE06. That is also its band gap.", "The transition across r²SCAN+U's least direct gap is forbidden or nearly so: its Kane energy 2|p|²/m is under 0.01 eV. The first transition at that point whose mean Kane energy is 1 eV or more lies 3.03 eV higher.", "Some polarisation reaches 1 per μm at 4.82 eV, and at 4.92 eV all of them do, a spread of 0.10 eV. By axis, it is first reached at 4.88 eV across c and 4.82 eV along c.", "Up to 12 eV, the mean ε₂, smoothed, has peaks of 1.6 at 5.4 eV, 2.7 at 7.0 eV, 3.2 at 7.9 eV and 4.1 at 11.0 eV.", "The order of its spins splits polarisations that the given structure makes alike, so the spread of the onsets is unsure, and the birefringence may owe something to that order."]}, "run_times": {"this_property": ["HSE06 single point with band energies (20 atoms, 24 k-points, bands at 6 k-points, spin-polarised): 51 s on 16 vCPUs (AMD EPYC).", "r²SCAN+U single point with independent-particle optics, 2 runs (20 atoms, 256 k-points, spin-polarised): 35 s (1 k-point for the optics, 52 empty bands) and 66 min (71 empty bands) on 16 vCPUs (AMD EPYC).", "Together these used 18 vCPU-hours."]}}